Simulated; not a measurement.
{"formula": "Ni3Si", "space_group": "Pm-3m", "property": "the elastic constants, and the bulk, shear and Young's moduli", "method": {"name": "small strains, starting from the crystal as relaxed in RPBE", "program": "our DFT code", "run_in": "RPBE", "as_run": ["Our DFT code strained the relaxed crystal, in RPBE."], "in_general": "The cell is strained slightly along each independent direction, its atoms are relaxed, and the elastic constants are read from the stresses, in the ground state's own method and magnetic order. The moduli are Hill's means for a dense polycrystal at 0 K. They say how a perfect crystal gives at first, and nothing of when it yields or breaks. Our DFT code, VASP or ABINIT gives the forces and stresses, and our own scripts fit the constants to them. Outside our DFT code they also relax the atoms, and they correct VASP's stress for its cutoff."}, "notes": ["Our DFT code strained the relaxed crystal, in RPBE."], "values": {"bulk_modulus_in_GPa": 199, "shear_modulus_in_GPa": 98, "Young's_modulus_in_GPa": 252}, "structure": {"cell": {"a": 3.533}, "sites": [["Ni", "3c", 0, 0.5, 0.5], ["Si", "1a", 0, 0, 0]], "relaxed_in": "RPBE", "starting_structure": "a calculated one from the Materials Project"}, "notes_on_the_results": {"notes": ["Elastic constants in GPa (atoms relaxed under strains of about 2%): C₁₁ = 291, C₁₂ = 153, C₄₄ = 124.", "A polycrystal, by Hill's mean: bulk modulus 199 GPa, shear modulus 97.9 GPa, Young's modulus 252 GPa, Poisson's ratio 0.29."]}, "run_times": {"this_calculation": ["Our DFT code, RPBE relaxation in a fixed cell for the elastic constants, 2 runs (4 atoms, 21×21×21 k-mesh, 1 step): 9 to 16 s each on 16 vCPUs."]}}